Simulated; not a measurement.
{"formula": "Tl2PmP2S7", "space_group": "C2/m", "property": "band gap", "method": {"name": "HSE06, without phonons or spin–orbit coupling, but for the values that name the coupling", "program": "our DFT code", "known_error": "In our tests on six semiconductors with 4f electrons in the core, HSE06's gap was narrower than the measured one, mostly an edge of absorption, by 0.35 eV on average and by up to 0.6."}, "notes": ["HSE06's band edges were sought on its k-mesh, at points where the ground state's bands lie at or near their edges, and where its own levels pointed to a narrower gap. So a place that symmetry doesn't fix is usually taken from those bands, and is only rough.", "Real 4f levels can lie within the gap, and absorb light below it.", "Coordinates of k are in the reciprocal axes of the conventional cell.", "The remaining notes are on the crystal's structure and ground state.", "Pm is calculated as trivalent, with its 4f electrons held in the core, so their moment and levels are left out. Its PAW file is pslibrary's, regenerated with an added f projector that was set by agreement with VASP.", "The ground state's values with spin–orbit coupling are our DFT code's without it, plus the changes that VASP finds in r²SCAN, since our DFT code can't add it with our PAW files that hold 4f electrons in the core."], "values": {"band_gap_eV": 3.03, "gap_type": "indirect, but nearly direct", "valence_top_at": "near k = (0.27, 0, −0.41)", "conduction_bottom_at": "near k = (0.57, 0, −0.43)", "least_direct_gap_eV": 3.04, "least_direct_gap_at": "near k = (0.37, 0, −0.43)", "band_gap_with_spin_orbit_eV": 2.99, "least_direct_gap_with_spin_orbit_eV": 3.0}, "structure": {"cell": {"a": 20.47, "b": 6.632, "c": 9.3, "beta": 108.52}, "sites": [["Tl", "4i", 0.0119, 0, 0.2578], ["Tl", "4i", 0.3189, 0, 0.6872], ["Pm", "4i", 0.344, 0, 0.1625], ["P", "4i", 0.1643, 0, 0.0591], ["P", "4i", 0.4511, 0, 0.5257], ["S", "4i", 0.2178, 0, 0.9054], ["S", "4i", 0.2303, 0, 0.275], ["S", "4i", 0.4809, 0, 0.7523], ["S", "8j", 0.1005, 0.25, 0.5754], ["S", "8j", 0.1014, 0.2456, 0.0229]], "relaxed_in": "r²SCAN+rVV10", "starting_structure": "a guess, made by putting other elements into another crystal's structure, and relaxing or resizing it with learned potentials"}, "ground_state": {"method": "r²SCAN+rVV10", "program": "our DFT code", "energy_above_hull_meV_per_atom": 0, "band_gap_eV": 2.38, "band_gap_with_spin_orbit_eV": 2.34, "magnetic_order_without_4f_moments": "none"}, "notes_on_the_results": {"notes": ["At their nearest, the two edges' k-points lie 0.09 Å⁻¹ apart.", "The gap with spin–orbit coupling is HSE06's, less the 0.04 eV that the coupling takes from the gap in VASP's r²SCAN on this structure. That is only an estimate. The least direct gap with it is estimated in the same way. The coupling can't be added in our DFT code, since our PAW files with 4f electrons in the core are only scalar-relativistic."]}, "run_times": {"this_property": ["Our DFT code, HSE06 single point with band energies (24 atoms, 16 k-points, bands at 6 k-points): 1.9 min on 32 vCPUs (AMD EPYC)."]}}